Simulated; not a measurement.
{"formula": "LiMnF4·H2O", "space_group": "Pnma", "property": "band gap", "method": {"name": "HSE06, without phonons or spin–orbit coupling", "program": "dft", "known_error": "In our tests on 44 magnetic insulators of 3d metals, HSE06 missed the measured gap, mostly an edge of absorption, by 0.7 eV on average, and was usually too wide."}, "notes": ["The least direct gap is taken within one spin.", "HSE06's band edges were sought on its k-mesh, at points where the ground state's bands lie at or near their edges, and where its own levels pointed to a narrower gap. So a place that symmetry doesn't fix is usually taken from those bands, and is only rough.", "Excitations within a partly filled d shell can absorb light far below this gap.", "Coordinates of k are in the reciprocal axes of the conventional cell.", "The remaining notes are on the crystal's structure and ground state.", "r²SCAN+U can choose the wrong magnetic order, or give one to a crystal that really has none."], "caution": "The crystal's structure or ground state is in some doubt; see the notes after the results.", "values": {"band_gap_eV": 3.7, "gap_type": "indirect", "valence_top_at": "Γ", "conduction_bottom_at": "near k = (0, 0, 0.33)", "least_direct_gap_eV": 3.74, "least_direct_gap_at": "Γ", "sizes_of_the_largest_moments_within_atomic_spheres_μB": {"Mn": 3.29}}, "structure": {"cell": {"a": 5.321, "b": 12.256, "c": 5.422}, "sites": [["Li", "4c", 0.2084, 0.25, 0.2694], ["Mn", "4a", 0, 0, 0], ["O", "4c", 0.4503, 0.25, 0.9565], ["H", "8d", 0.1029, 0.6864, 0.3642], ["F", "8d", 0.0364, 0.6407, 0.8885], ["F", "8d", 0.2198, 0.544, 0.3163]], "relaxed_in": "r²SCAN+U (U = 1.7 eV on Mn)", "starting_structure": "a calculated one from the Materials Project"}, "ground_state": {"method": "r²SCAN+U", "program": "dft", "energy_above_hull_meV_per_atom": 0, "band_gap_eV": 1.95, "magnetic_order": "ferromagnetic", "kind_of_order_is_decided_in_this_method": false}, "notes_on_the_results": {"notes": ["Both edges belong to the majority spin.", "The remaining notes are on the crystal's structure and ground state.", "The magnetic order is undecided, since the lowest states are too close to rank with confidence.", "The gap depends on the order: in r²SCAN+U and on the same k-points, another state, with opposed spins and no net moment, has a gap that is 0.06 eV wider."]}, "run_times": {"this_property": ["HSE06 single point with band energies (36 atoms, 18 k-points, bands at 9 k-points, spin-polarised): 70 s on 16 vCPUs (AMD EPYC)."]}}